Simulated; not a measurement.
{"formula": "Cs4Pd(PO4)2", "space_group": "P-1", "property": "band gap", "method": {"name": "HSE06, without phonons or spin–orbit coupling, but for the values that name the coupling", "program": "dft", "known_error": "We have no test on such crystals, and in our tests on nine compounds of Pd, Pt or Ir without moments, none an oxide, fluoride or chloride, HSE06 missed the measured gap by 0.3 eV on average, either way."}, "notes": ["If this gap lies between the filled and the empty d levels of Pd, excitations within that shell can absorb light far below it.", "Coordinates of k are in the reciprocal axes of the conventional cell."], "caution": "The crystal's structure or ground state is in some doubt; see the notes after the results.", "structure": {"cell": {"a": 6.305, "b": 7.205, "c": 7.717, "alpha": 81.78, "beta": 71.82, "gamma": 72.71}, "sites": [["Cs", "2i", 0.2912, 0.7745, 0.5095], ["Cs", "2i", 0.3266, 0.3004, 0.1111], ["Pd", "1a", 0, 0, 0], ["P", "2i", 0.1367, 0.2467, 0.722], ["O", "2i", 0.1172, 0.7636, 0.161], ["O", "2i", 0.1791, 0.2173, 0.5223], ["O", "2i", 0.1897, 0.4284, 0.7545], ["O", "2i", 0.2832, 0.0602, 0.813]], "relaxed_in": "r²SCAN", "starting_structure": "a calculated one from the Open Quantum Materials Database"}, "values": {"band_gap_eV": 3.96, "gap_type": "indirect, but nearly direct", "valence_top_at": "zone-boundary point k = (0.5, 0.5, 0.5)", "conduction_bottom_at": "zone-boundary point k = (0, 0.5, 0.5)", "least_direct_gap_eV": 3.98, "least_direct_gap_at": "zone-boundary point k = (0, 0.5, 0.5)", "band_gap_with_spin_orbit_eV": 3.94}, "ground_state": {"method": "r²SCAN", "program": "dft", "energy_above_hull_meV_per_atom": 0, "band_gap_eV": 2.41, "magnetic_order": "none"}, "notes_on_the_results": {"notes": ["The gap with spin–orbit coupling is HSE06's, less the 0.02 eV that the coupling takes from the gap in r²SCAN on this structure.", "The remaining notes are on the crystal's structure and ground state.", "The crystal's relaxation moved far from the starting structure."]}, "run_times": {"this_property": ["HSE06 single point with band energies (15 atoms, 36 k-points, bands at 6 k-points): 21 s on 16 vCPUs (AMD EPYC).", "r²SCAN+SOC single point with band energies (15 atoms, 36 k-points, with a search for the band edges over many further k-points): 16 s on 16 vCPUs (AMD EPYC).", "Together these used 9.9 vCPU-minutes.", "Of these, the runs added for a study of the band edges with spin–orbit coupling (methods run: r²SCAN+SOC) used 4.3 vCPU-minutes.", "A calculation may also rest on runs that weren't added for it."]}}